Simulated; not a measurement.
{"title": "Re dissolved in Ni₂Si", "series": ["Guests in Ni₂Si, between the sites", "Guests in Ni₂Si, on the Ni site", "Guests in Ni₂Si, on the Si site", "Re in silicides, between the sites", "Re in silicides, on a metal's site", "Re in silicides, on a non-metal's site"], "method": "Plane-wave PAW DFT in our DFT code, in a neutral periodic cell of the ideal crystal, of fixed size, at 0 K, with no zero-point energy or spin–orbit coupling. The learned potential PET-OMat-S 1.0 proposed starting structures, and gives none of the values. r²SCAN relaxed them with quicker settings: a 2×2×2 k-mesh, a smearing of 0.2 eV, coarser grids, larger cores for a host's late metals, and plane waves that fade out around 390 eV. r²SCAN's energies are single points at those structures, on a 7×7×6 mesh (interpolated from a coarser one) with that cutoff at 510 eV and a search for lower electronic and magnetic states, and are extrapolated from a smearing of 0.1 eV to none. PBEsol, RPBE and optB86b-vdW gave single points on the coarse mesh, with spin only where r²SCAN has moments and with those structures stretched to each one's own lattice, and take r²SCAN's correction for the mesh.", "definitions": "A solution energy is that of putting one guest atom in the crystal, and is positive where that costs energy. The guest comes from hexagonal close-packed Re. A removed host atom goes to a reservoir at either of two limits. Each is where the host meets that pure element (face-centred cubic Ni; diamond-cubic Si) or, if that comes first, where the other element's vacancies cost nothing. Each method has its own limits, which are named as in r²SCAN. These are outer bounds, which ignore antisites, the host's other compounds and any that the guest would form. A relaxation volume is by how much the defect would swell the crystal at a fixed shape (which the bulk modulus also assumes), from the cell's pressure. The strain energy is roughly what that swelling would take off the solution energy, and hasn't been taken off. A route's highest saddle includes the making of any vacancy, and so is its activation energy in equilibrium, along its easiest direction. Routes and sites that aren't listed aren't compared, and may be lower.", "known_errors": "These solution energies haven't been checked against measurements. Interstitials' barriers in compounds haven't been checked against measurements. In compounds, activation energies were on average 51% off the measured ones, and 9 of 10 were too high. That misses our mark for the values. In tests, a final mesh 1.6 times as dense moved 9 solution energies by 0.03 eV on average (0.9% of their size, and 0.06 eV at most). Cells of twice the size moved 15 solution energies by 0.05 eV on average (1.4% of their size, and 0.19 eV at most). VASP in our DFT code's place moved 9 solution energies by 0.01 eV on average (0.3% of their size, and 0.03 eV at most).", "doubts": ["Some of these results are doubtful; see the notes after them."], "host": {"name": "Ni₂Si", "structure": "Co₂Si type", "space_group": "Pnma (62)", "r²SCAN lattice constants, Å": [4.93, 3.698, 7.01], "r²SCAN bulk modulus, GPa": 219, "supercell": "96 sites, at least 10.19 Å from their images", "formation energy, eV per atom": {"r²SCAN": -0.53, "PBEsol": -0.62, "RPBE": -0.51, "optB86b-vdW": -0.54}, "r²SCAN mean Bader charges, e": {"Ni": -0.28, "Si": 0.56}, "r²SCAN chemical potentials, in eV from the pure elements'": {"Ni-rich": {"Ni": 0.0, "Si": -1.58}, "Si-rich": {"Ni": -0.79, "Si": 0.0}}}, "sites": {"on the Ni site": {"solution energy, eV": {"against pure Ni": {"r²SCAN": 1.01, "PBEsol": 1.16, "RPBE": 0.95, "optB86b-vdW": 1.03}, "Ni-rich": {"r²SCAN": 1.01, "PBEsol": 1.16, "RPBE": 0.95, "optB86b-vdW": 1.03}, "Si-rich": {"r²SCAN": 0.22, "PBEsol": 0.22, "RPBE": 0.18, "optB86b-vdW": 0.23}}, "agreement": "r²SCAN, PBEsol, RPBE and optB86b-vdW put its value against pure Ni from 0.95 to 1.16 eV, a spread of 21% of r²SCAN's value.", "in r²SCAN": {"guest's nearest atoms' distances, Å": {"Si": [2.41, 2.41, 2.44, 2.57, 2.57], "Ni": [2.61, 2.61, 2.63, 2.63, 2.64, 2.7, 2.74, 2.74]}, "guest's Bader charge, e": -0.39, "guest's Bader volume, Å³": 15.7, "guest's moment, μB": 0.0, "relaxation volume, Å³": 6.0, "those distances in the perfect crystal, Å": {"Si": [2.32, 2.32, 2.39, 2.55, 2.55], "Ni": [2.54, 2.54, 2.54, 2.54, 2.56, 2.61, 2.69, 2.69]}, "guest's distance from the site, Å": 0.06, "largest move of a host atom, Å": 0.16, "strain energy of the fixed cell, eV": 0.02, "atoms around the guest (x y z from it, Å)": "Si -1.40 -1.87 -0.57; Si -1.40 1.87 -0.57; Si 0.96 0.00 -2.24; Si 1.22 -1.85 1.30; Si 1.22 1.85 1.30; Ni -2.51 0.00 0.70; Ni 2.53 0.00 0.64; Ni 1.55 -1.89 -0.98; Ni 1.55 1.89 -0.98; Ni 0.68 0.00 2.55; Ni -1.99 0.00 -1.83; Ni -1.07 -1.85 1.71; Ni -1.07 1.85 1.71; Ni -0.43 1.81 -2.76; Ni -0.43 -1.81 -2.76; Si -1.61 0.00 2.94", "each Wyckoff site's energy over the lowest, with the quicker settings, eV": [["4c", 0.0], ["4c", 0.37]]}}, "on the Si site": {"solution energy, eV": {"against pure Si": {"r²SCAN": 3.36, "PBEsol": 3.49, "RPBE": 3.18, "optB86b-vdW": 3.24}, "Ni-rich": {"r²SCAN": 1.78, "PBEsol": 1.62, "RPBE": 1.64, "optB86b-vdW": 1.63}, "Si-rich": {"r²SCAN": 3.36, "PBEsol": 3.49, "RPBE": 3.18, "optB86b-vdW": 3.24}}, "agreement": "r²SCAN, PBEsol, RPBE and optB86b-vdW put its value against pure Si from 3.18 to 3.49 eV, a spread of 9% of r²SCAN's value.", "in r²SCAN": {"guest's nearest atoms' distances, Å": {"Ni": [2.4, 2.4, 2.41, 2.42, 2.42, 2.44, 2.47, 2.53, 2.61, 2.61], "Si": [2.86, 3.03, 3.03]}, "guest's Bader charge, e": 0.24, "guest's Bader volume, Å³": 14.3, "guest's moment, μB": 0.0, "relaxation volume, Å³": 5.6, "those distances in the perfect crystal, Å": {"Ni": [2.29, 2.29, 2.29, 2.3, 2.32, 2.32, 2.39, 2.55, 2.55, 2.68]}, "guest's distance from the site, Å": 0.18, "largest move of a host atom, Å": 0.17, "strain energy of the fixed cell, eV": 0.02, "atoms around the guest (x y z from it, Å)": "Ni -1.11 2.01 -0.72; Ni -1.11 -2.01 -0.72; Ni 0.07 0.00 -2.41; Ni 0.81 -1.91 1.25; Ni 0.81 1.91 1.25; Ni -0.66 0.00 2.35; Ni 2.44 0.00 0.37; Ni -2.50 0.00 0.39; Ni 1.35 1.85 -1.25; Ni 1.35 -1.85 -1.25; Si -2.16 0.00 -1.87; Si -1.83 1.85 1.55; Si -1.83 -1.85 1.55; Si 2.54 0.00 -1.93; Ni 1.81 0.00 2.83"}}, "added, as an interstitial": {"solution energy, eV": {"r²SCAN": 4.01, "PBEsol": 4.1, "RPBE": 3.61, "optB86b-vdW": 3.8}, "agreement": "r²SCAN, PBEsol, RPBE and optB86b-vdW put it from 3.61 to 4.10 eV, a spread of 12% of r²SCAN's value.", "in r²SCAN": {"form": "The guest is on a site of Ni, 0.17 Å from its centre. Empty or shared site: Ni (3.3 Å from the guest). An atom of Ni (2.7 Å from the guest) lies off the sites, 2.07 Å from an atom of Si. An atom of Ni (3.9 Å from the guest) lies off the sites, 2.05 Å from an atom of Si.", "guest's nearest atoms' distances, Å": {"Si": [2.41, 2.43, 2.53, 2.56, 2.57], "Ni": [2.64, 2.65, 2.66, 2.67, 2.69, 2.73, 2.74, 2.76, 2.78]}, "guest's Bader charge, e": -0.26, "guest's Bader volume, Å³": 15.7, "guest's moment, μB": 0.0, "relaxation volume, Å³": 22.9, "atoms around the guest (x y z from it, Å)": "Si -1.43 -1.89 0.44; Si -1.43 1.87 0.61; Si 1.31 -0.17 2.16; Si 1.21 1.86 -1.29; Si 1.23 -1.81 -1.35; Ni 2.54 0.01 -0.72; Ni -2.51 0.01 -0.87; Ni 0.68 0.04 -2.57; Ni 1.64 1.87 0.97; Ni 1.61 -1.96 0.89; Ni -0.47 0.79 2.57; Ni -1.04 1.84 -1.74; Ni -1.03 -1.80 -1.83; Ni -2.26 -0.15 1.62; Ni -0.42 -1.79 2.62; Si -1.55 0.02 -3.06", "strain energy of the fixed cell, eV": 0.35}}}, "compared": {"Ni-rich": {"lowest of these sites": {"r²SCAN": "Ni site", "PBEsol": "Ni site", "RPBE": "Ni site", "optB86b-vdW": "Ni site"}, "each route's highest saddle over the guest on its lowest site, eV": {"as an interstitial": {"r²SCAN": 5.07, "PBEsol": 5.03, "RPBE": 4.48, "optB86b-vdW": 4.73}, "by Ni vacancies": {"r²SCAN": 2.84, "PBEsol": 2.91, "RPBE": 2.69, "optB86b-vdW": 2.8}}, "lowest of these routes": {"r²SCAN": "by Ni vacancies", "PBEsol": "by Ni vacancies", "RPBE": "by Ni vacancies", "optB86b-vdW": "by Ni vacancies"}}, "Si-rich": {"lowest of these sites": {"r²SCAN": "Ni site", "PBEsol": "Ni site", "RPBE": "Ni site", "optB86b-vdW": "Ni site"}, "each route's highest saddle over the guest on its lowest site, eV": {"as an interstitial": {"r²SCAN": 5.86, "PBEsol": 5.97, "RPBE": 5.25, "optB86b-vdW": 5.53}, "by Ni vacancies": {"r²SCAN": 2.05, "PBEsol": 1.97, "RPBE": 1.92, "optB86b-vdW": 1.99}}, "lowest of these routes": {"r²SCAN": "by Ni vacancies", "PBEsol": "by Ni vacancies", "RPBE": "by Ni vacancies", "optB86b-vdW": "by Ni vacancies"}}}, "notes_on_the_results": {"doubts": ["The route as an interstitial has doubts, which its own record lists."]}, "run_times": ["r²SCAN relaxation of the perfect supercell, in our DFT code (96 atoms): 31 s on 16 vCPUs (AMD EPYC).", "r²SCAN single points at the full cutoff, on the fine mesh with a search for lower electronic states, and on the coarse mesh, in our DFT code, 9 runs (96 to 97 atoms): 29 to 41 s each on one H100.", "single points in PBEsol, RPBE, optB86b-vdW, in our DFT code, 4 runs (96 to 97 atoms): 11 to 40 s each on one H100.", "relaxations of a reference crystal or molecule in each functional, in our DFT code, 8 runs (1 to 12 atoms): 6 to 52 s each on 8 vCPUs (AMD EPYC).", "a search for single sites' forms with the learned potential PET-OMat-S 1.0, which only proposes structures, 2 runs (96 atoms): 56 to 78 s each on 4 vCPUs (AMD EPYC).", "r²SCAN relaxations of one site, in our DFT code, 2 runs (96 atoms): 123 to 236 s each on 8 vCPUs (AMD EPYC 9755).", "a search for forms and paths with the learned potential PET-OMat-S 1.0, which only proposes structures (97 atoms): 2,812 s on 8 vCPUs (AMD EPYC).", "a stretch of the search for the lowest path, which is many r²SCAN relaxations and elastic bands, in our DFT code (97 atoms): 678 s on one H100."]}